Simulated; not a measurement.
{"molecule": "SiF2(OtBu)", "what": "The cross section and rate for the ionisation of (tert-butoxo)difluorosilicon by electrons, with its polarisability, in the gas", "formula": "C4H9F2OSi", "ligands": {"OtBu": "tert-butoxo"}, "about": "Each species is calculated as one molecule in vacuum, in its lowest form found. Molecules are chosen to fill series, and some have never been made.", "series": ["The ions of Si(OtBu)X2, in the gas", "The ions of SiF2X, in the gas", "The ions of SiFₙ(OtBu), in the gas", "The ions of SiF₃₋ₙ(OtBu)ₙ, in the gas"], "method": {"structure": "The lowest form found of the neutral, a doublet, from starts that the learned potential OrbMol-v2 proposed. It was relaxed in ωB97X-D3(BJ), in PySCF.", "cross_section": "The binary-encounter-Bethe (BEB) model of Kim and Rudd (Phys. Rev. A 50, 3954), a formula with no fitted constant, on the binding and kinetic energies of Hartree–Fock orbitals from PySCF 2.15.1. Those are in def2-TZVP. The level with the largest share (96%) of the orbital that ωB97X-D3(BJ)'s ion lacks is moved to ωB97M-V's vertical ionisation energy, as is any that lies above that, and the others keep Hartree–Fock's energies, which are often too deep. The rates depend strongly on those levels, so they're rougher than the peak. It's the total over all the ions that a collision gives, but leaves out excitation followed by autoionisation. Orbitals of like energies are listed together. Atoms beyond Ne have that basis uncontracted, and SBKJC core potentials, after Huo and Kim (Chem. Phys. Lett. 319, 576). Ionisation from those cores is left out.", "on_G₀W₀'s_levels": "The same sum, on ωB97X-D3(BJ)'s orbitals in that basis, with their binding energies from PySCF's G₀W₀ (density-fitted, by analytic continuation), and with no level moved. Each estimates a band of the photoelectron spectrum, without spin–orbit coupling, though beyond about 20 eV a real band often breaks up into satellites. Levels that DFT puts deeper than 40 eV only keep DFT's energies, and are marked so. A level's make-up is Löwdin's, in the free atoms' orbitals. Each spin has levels of its own, which only roughly stand for the ion's multiplets.", "dipole_and_polarisability": "ωB97M-V without its VV10 term, in PySCF, with all electrons in x2c-TZVPPall and diffuse functions. The polarisability is the electronic part alone, from the dipole in small static fields."}, "checks_against_measurements": ["On 13 measured peak cross sections of main-group molecules (etchants, CO2 and halides of Si, Ga, Ge and Sn), BEB on Hartree–Fock's levels is off by a mean of 1.54 Å² (20.6%), and it misses the limits that were set beforehand (20% in values, 50% in their differences, and 85% of those with the right sign). Its mean signed error is -9.8%, and its largest is 3.71 Å². Its differences between related molecules are 38% off, and 10 of the 11 that are clearly not zero have the right sign. On those 13, BEB on G₀W₀'s levels is off by 22.7%, and misses the limits too. On 7 more (alcohols, oxides of nitrogen and C2H2), which are too few to judge, the two are off by 12.5% and 20.6%, or 16.1% and 19.5% with a rough value for SiMe4.", "The rates, and the cross sections away from the peak, aren't checked.", "On 240 measured photoelectron bands up to 20 eV, of 50 small closed-shell molecules with no metal (matched in order), G₀W₀ is off by a mean of 0.24 eV (1.6%) and at most 1.0 eV, which passes the limit of 3% that was set beforehand. On 58 measured first bands of closed shells, many with heavy atoms, G₀W₀ is off by a mean of 0.15 eV (1.3%) and at most 0.5 eV, which passes the limit of 3% that was set beforehand. Radicals' aren't checked.", "On 16 measured polarisabilities (of hydrides, halides, three metallocenes and OsO4), ωB97M-V is off by a mean of 0.31 Å³ (3.6%), which passes the limit of 6% that was set beforehand, as do its trends. It had no case like this one, so this counts as unchecked."], "vertical_ionisation_energy_eV": {"ωB97M-V": 8.85, "PBE0-D3(BJ)": 9.0, "r²SCAN-D4": 8.9, "B2GP-PLYP-D3(BJ)": 8.94, "CCSD(T)": 8.96}, "Hartree–Fock_orbitals_[binding_eV,kinetic_eV,electrons]": [[10.4, 34.0, 1, "moved to the ionisation energy"], [12.6, 46.3, 2], [12.9, 41.8, 2], [14.2, 37.6, 3], [14.4, 29.1, 2], [14.4, 40.5, 1], [14.9, 35.1, 2], [15.6, 32.9, 3], [15.9, 32.1, 1], [17.1, 54.4, 2], [17.3, 37.4, 2], [17.6, 76.5, 2], [17.9, 66.3, 2], [18.1, 60.3, 2], [18.4, 74.2, 1], [18.8, 62.5, 2], [18.9, 72.5, 1], [19.3, 75.6, 1], [19.7, 78.1, 1], [20.7, 63.0, 2], [22.2, 48.9, 2], [25.9, 34.9, 4], [29.5, 40.2, 2], [37.3, 68.1, 2], [43.3, 102.5, 4], [306.1, 435.9, 8], [559.7, 794.3, 2], [715.5, 1013.4, 4]], "BEB_cross_section_Å²": {"10 eV": 0.0991, "12 eV": 0.273, "15 eV": 0.885, "20 eV": 3.47, "30 eV": 8.47, "50 eV": 13.3, "70 eV": 14.9, "100 eV": 15.1, "200 eV": 12.7, "500 eV": 7.79, "1000 eV": 4.81}, "its_peak": {"eV": 88, "Å²": 15.2}, "BEB_rate_coefficient_for_Maxwellian_electrons_m³_per_s": {"kT = 2 eV": {"value": 1.9e-16, "with_the_methods'_highest_and_lowest_ionisation_energies": [1.8e-16, 1.9e-16]}, "kT = 3 eV": {"value": 1.7e-15, "with_the_methods'_highest_and_lowest_ionisation_energies": [1.6e-15, 1.7e-15]}, "kT = 5 eV": {"value": 1.3e-14, "with_the_methods'_highest_and_lowest_ionisation_energies": [1.3e-14, 1.3e-14]}, "kT = 10 eV": {"value": 8.2e-14, "with_the_methods'_highest_and_lowest_ionisation_energies": [8.2e-14, 8.2e-14]}}, "on_G₀W₀'s_levels": {"G₀W₀_levels_[binding_eV,kinetic_eV,electrons,make-up]": [[9.3, 37.9, 1, "34% Si 3s, 29% Si 3p"], [11.4, 52.6, 2, "44% O 2p, 38% C 2p"], [11.9, 47.8, 2, "48% C 2p, 29% O 2p"], [13.2, 38.4, 3, "47% C 2p, 29% H 1s"], [13.3, 41.8, 1, "41% C 2p, 28% O 2p"], [13.6, 29.7, 2, "57% C 2p, 41% H 1s"], [14.0, 39.5, 2, "46% C 2p, 29% H 1s"], [14.6, 34.8, 2, "50% C 2p, 28% H 1s"], [14.8, 48.1, 1, "37% C 2p, 29% F 2p"], [15.0, 54.3, 1, "39% F 2p, 31% C 2p"], [15.2, 68.1, 2, "65% F 2p"], [15.6, 79.7, 2, "90% F 2p"], [16.0, 64.8, 3, "67% F 2p"], [16.2, 40.5, 1, "45% C 2p"], [16.3, 51.3, 2, "40% F 2p, 35% C 2p"], [16.4, 48.2, 1, "37% C 2p, 32% F 2p"], [16.6, 53.2, 1, "44% F 2p, 23% C 2p"], [17.1, 50.9, 1, "33% C 2p, 30% F 2p"], [17.1, 56.0, 2, "44% F 2p, 26% C 2p"], [17.5, 65.3, 1, "62% F 2p"], [18.7, 63.8, 2, "58% F 2p"], [20.1, 46.4, 2, "32% O 2p"], [23.0, 35.7, 4, "47% C 2s, 31% H 1s"], [25.7, 41.9, 2, "54% C 2s"], [31.6, 68.1, 2, "62% O 2s"], [37.1, 103.7, 3, "87% F 2s"], [37.6, 99.7, 1, "84% F 2s"], [280.2, 435.5, 8, "99% C 1s", "DFT's"], [523.3, 793.8, 2, "100% O 1s", "DFT's"], [673.7, 1012.9, 4, "100% F 1s", "DFT's"]], "BEB_cross_section_Å²": {"10 eV": 0.0474, "12 eV": 0.239, "15 eV": 1.23, "20 eV": 4.56, "30 eV": 10.2, "50 eV": 15.5, "70 eV": 17.0, "100 eV": 17.1, "200 eV": 14.2, "500 eV": 8.68, "1000 eV": 5.35}, "its_peak": {"eV": 86, "Å²": 17.2}, "BEB_rate_coefficient_for_Maxwellian_electrons_m³_per_s": {"kT = 2 eV": 2.1e-16, "kT = 3 eV": 2.1e-15, "kT = 5 eV": 1.6e-14, "kT = 10 eV": 9.9e-14}, "agreement": "Its first level, at 9.32 eV, is 5% above ωB97M-V's vertical ionisation energy. Its peak is 14% above that on Hartree–Fock's levels, and its rate at kT = 3 eV is 23% above theirs."}, "in_ωB97M-V": {"dipole_moment_D": 3.08, "mean_polarisability_Å³": 11.9}, "atoms_in_ωB97X-D3(BJ)_Å": "Si 0.000 0.000 0.000; F 0.474 0.191 -1.522; F -0.460 1.437 0.518; C -2.097 -2.017 -1.912; C -1.532 -2.255 -0.513; C -0.222 -3.042 -0.572; C -2.548 -2.956 0.384; O -1.300 -0.958 0.093; H -2.338 -2.976 -2.397; H -3.016 -1.415 -1.852; H -1.369 -1.482 -2.540; H 0.208 -3.154 0.435; H 0.514 -2.539 -1.220; H -0.399 -4.047 -0.986; H -2.138 -3.091 1.396; H -3.466 -2.354 0.459; H -2.807 -3.944 -0.026", "run_times": ["ωB97X-D3(BJ) relaxations of a neutral species, with its vibrations, and its single points in four functionals and with spin–orbit coupling, and its ions at that structure, its Hartree–Fock orbitals and its dipole in small fields, in PySCF (17 atoms): 812 s on 8 vCPUs (AMD EPYC).", "ωB97X-D3(BJ) single points of a neutral and its cation, with the neutral's Hartree–Fock orbitals and G0W0 levels, in PySCF (17 atoms): 129 s on 8 vCPUs (AMD EPYC)."]}